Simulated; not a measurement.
{"material": "amorphous Si₆₂Al₃₈ oxynitride with 27% N", "family": "silicate glasses and oxynitrides", "design": {"base": "Si", "second": "Al", "second_percent": 38, "third": null, "third_percent": 0, "fourth": null, "fourth_percent": 0, "nitrogen": 27}, "nominal_atomic_percent": {"Al": 14.65, "N": 16.59, "O": 44.87, "Si": 23.89}, "method": "The learned potential PET-MAD-S 1.6 cooled 6 melts of about 100 atoms (starting temperature 4000 to 4400 K) at 89 to 97 K/ps, with its pressure corrected to DFT's, to 45% of their starting temperature, and then to 300 K in a few ps. r²SCAN+rVV10 then relaxed each glass's atoms and volume at 0 K. Springs kept the hot anions from pairing. So fast a quench leaves more disorder than a real glass has, and the composition may really crystallise or unmix. VASP then calculated the cells in r²SCAN+rVV10 at one k-point, without spin. A cell counts as relaxed if no force is over 0.15 eV/Å. A learned potential proposes how the ions follow a strain or a field, and directions in which it slides are pinned. That can leave one cell's modulus a fifth too high. The moduli are Voigt's averages, an upper bound. Neighbours are counted within 1.32 times the cation's usual distance to its three nearest anions, and their means are over the cations. The mean bond length averages each kind of bond's median. The formation energy is from the elements' crystals and molecules, whose runs had their own cutoff and k-meshes, with no correction. The electrons' responses are plain r²SCAN's. The spectrum is of independent electrons on a finer mesh, with the empty bands raised by HSE06's shift. Tauc's line is fitted where α is 30,000 to 200,000 per cm, and no gap is given where it ends well below the cells' lowest transitions. The index is at 633 nm, from ε∞ in a finite field, with that spectrum's dispersion.", "check_against_measurements": {"summary": "Against measurements on dense films and bulk glasses of oxides and oxynitrides, this method's mean error, and its root-mean-square error in a change, were: density 1% low and 5% (45 cases); Young's modulus 18% low and 21% (29 cases); index 1% high and 3% (34 cases); dielectric constant κ 3% low and 37% (76 cases); Tauc gap 13% low and 23% (31 cases, and 1 with no value). Over amorphous materials of all sorts, they were 1% high and 2% for 50 bond lengths, and 1% high and 13% for 53 coordination numbers. No formation energy or thermal conductivity was compared.", "properties": {"density": {"bar": "met", "least_change_taken_as_resolved": "12%"}, "Young's modulus": {"bar": "missed, with an error in a change of 21% (23% among films), against a bar of 11% and 64% for predicting no change", "least_change_taken_as_resolved": "26%"}, "refractive index": {"bar": "missed, with an error in a change of 4.1% among films, against a bar of 3.5% and 19% for predicting no change", "least_change_taken_as_resolved": "7%"}, "dielectric constant κ": {"bar": "missed, with an error in a change of 37% (45% among films), against a bar of 15% and 90% for predicting no change", "least_change_taken_as_resolved": "45%"}, "Tauc gap": {"bar": "missed, with an error in a change of 23%, against a bar of 9% and 39% for predicting no change", "least_change_taken_as_resolved": "26%"}, "mean bond length": {"bar": "missed, with an error in a change of 2.7% among films, against a bar of 2% and 22% for predicting no change", "least_change_taken_as_resolved": "4%"}, "mean coordination number": {"bar": "missed, with an error in a change of 13% (15% among films), against a bar of 10% and 69% for predicting no change", "least_change_taken_as_resolved": "17%"}}}, "density_g_per_cm3": {"mean": 2.851, "standard_error": 0.027, "cells": 6}, "youngs_modulus_gpa": {"mean": 142.082, "standard_error": 4.354, "cells": 6}, "refractive_index": {"mean": 1.704, "standard_error": 0.007, "cells": 4}, "static_dielectric_constant": {"mean": 7.2, "standard_error": 0.405, "cells": 4}, "tauc_gap_ev": {"mean": 5.617, "standard_error": 0.241, "cells": 4}, "mean_coordination": {"mean": 4.168, "standard_error": 0.017, "cells": 6}, "mean_bond_length_angstrom": {"mean": 1.739, "standard_error": 0.002, "cells": 6}, "formation_energy_ev_per_atom": {"mean": -2.458, "standard_error": 0.009, "cells": 6}, "reuss_lower_bound_on_youngs_modulus_gpa": 132.166, "neighbours": {"Al": {"N": {"number": 1.386, "median_distance_angstrom": 1.891}, "O": {"number": 3.034, "median_distance_angstrom": 1.829}}, "N": {"Al": {"number": 1.22, "median_distance_angstrom": 1.891}, "Si": {"number": 2.03, "median_distance_angstrom": 1.723}}, "O": {"Al": {"number": 0.989, "median_distance_angstrom": 1.829}, "Si": {"number": 1.389, "median_distance_angstrom": 1.633}}, "Si": {"N": {"number": 1.41, "median_distance_angstrom": 1.723}, "O": {"number": 2.604, "median_distance_angstrom": 1.633}}}, "spectrum": {"note": "Near and below the gap it includes the defect states that so fast a quench leaves.", "photon_energy_ev": [4.6, 5.1, 5.6, 6.1, 6.6, 7.1, 7.6, 8.1, 8.6], "epsilon_2": [0.002, 0.015, 0.04, 0.107, 0.22, 0.424, 0.735, 1.104, 1.474]}, "notes_on_the_results": {"remarks": ["HSE06's highest filled and lowest empty levels at Γ, which may be a defect's, lie 4.90, 4.43, 5.09, 4.86 eV apart in the cells. It puts the six levels on each side of the gap 0.98 eV further apart, on average, than r²SCAN does.", "Tauc's line is fitted to the cells' mean r²SCAN spectrum of independent electrons, raised by that much, where α is 30,000 to 200,000 cm⁻¹. α first reaches 10,000 cm⁻¹ at 5.75 eV and 100,000 cm⁻¹ at 7.30 eV.", "The cells' own indices are 1.682, 1.711, 1.716, 1.707, and those cells' mean density is 2.826 g/cm³."]}, "run_times": ["melt and quench on the learned potential PET-MAD-S 1.6 (with VASP's single points, to correct its pressure), 6 runs (99 to 101 atoms): 5,071 to 5,469 s each on 4 vCPUs (AMD EPYC, Intel Xeon).", "r²SCAN+rVV10 relaxation in VASP, 6 runs (99 to 101 atoms): 290 to 566 s each on 16 vCPUs (AMD EPYC).", "r²SCAN response to a field in VASP, 4 runs (99 to 101 atoms): 970 to 1,544 s each on 16 vCPUs (AMD EPYC, Intel Xeon).", "r²SCAN+rVV10 force constants in VASP, 4 runs (99 to 101 atoms): 464 to 841 s each on 16 vCPUs (AMD EPYC).", "r²SCAN+rVV10 elastic constants in VASP, 6 runs (99 to 101 atoms): 558 to 1,442 s each on 16 vCPUs (AMD EPYC, Intel Xeon).", "HSE06 levels in VASP, 4 runs (99 to 101 atoms): 68 to 150 s each on 16 vCPUs (AMD EPYC, Intel Xeon).", "r²SCAN optical spectrum in VASP, 4 runs (99 to 101 atoms): 227 to 716 s each on 16 vCPUs (AMD EPYC, Intel Xeon)."]}